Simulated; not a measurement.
{"formula": "Co3Ni2Rh", "space_group": "Fddd", "property": "magnetic ground state among collinear orders", "method": {"name": "r²SCAN", "program": "dft", "known_error": "On metals of V to Ni other than oxides and halides in our tests, it told rightly whether a magnet has a net moment or is an antiferromagnet in 82 of 96, made strong magnets' net moments 14% too large on average, and gave moments to 13 of 22 that have no magnetic order. Its competing phases and elements may have used any of our builds. Put on one zero, their energies agreed within 0.13 meV per atom in nine of ten, but about one magnetic run in fifty ended in another state."}, "notes": ["The moments are spins alone, and a site's is that within a sphere whose radius is about 0.4 of its atom's shortest bond.", "A label such as Co1 counts that element's sites, in the structure's order.", "Moments that are too large can reverse the polarisation's sign, as they do in iron.", "r²SCAN puts the magnetic metals Cr, Fe and Co too low in energy beside many of their compounds, so one that has been made can seem unstable, most of all where that element is among its competing phases.", "In our tests r²SCAN made most magnetic metals' net moments too large, a few by over half. A weak moment can be several times too large, and even a large one may not be real."], "caution": "Some of these results are doubtful; see the notes after them.", "values": {"magnetic_order": "ferromagnetic", "kind_of_order_is_decided_in_this_method": true, "net_moment_μB_per_formula_unit": 8.06, "magnetisation_T": 1.38, "site_moments_μB": {"Co1": 2.08, "Co2": 2.06, "Ni": 0.79, "Rh": 0.83}, "spin_polarisation_at_fermi_level_percent": -64, "list_of_orders": [{"order": "parallel spins", "energy_meV_per_magnetic_atom": 0}, {"order": "spins opposed in none of the Co1–Co2 pairs at 2.50 Å and all of the Co2–Co2 pairs at 2.52 Å (no moment on Ni and 0.5 μB on Rh)", "energy_meV_per_magnetic_atom": 153}, {"order": "spins opposed in none of the Ni–Ni pairs at 2.45 Å, all of the Co1–Co2 pairs at 2.50 Å, none of the Co2–Co2 pairs at 2.52 Å and none of the Co2–Ni pairs at 2.59 Å", "energy_meV_per_magnetic_atom": 181}, {"order": "spins opposed in all of the Ni–Ni pairs at 2.45 Å, all of the Co1–Co2 pairs at 2.50 Å, all of the Co2–Co2 pairs at 2.52 Å and all of the Co2–Ni pairs at 2.59 Å (0.3 μB on Ni and 0.1 μB on Rh)", "energy_meV_per_magnetic_atom": 258}]}, "structure": {"origin_choice": 2, "cell": {"a": 5.12, "b": 6.932, "c": 15.343}, "sites": [["Co", "8a", 0.125, 0.125, 0.125], ["Co", "16g", 0.125, 0.125, 0.4572], ["Ni", "16g", 0.125, 0.125, 0.2881], ["Rh", "8b", 0.125, 0.125, 0.625]], "relaxed_in": "r²SCAN", "starting_structure": "a calculated one from the Alexandria database"}, "ground_state": {"method": "r²SCAN", "program": "dft", "energy_above_hull_meV_per_atom": 30}, "notes_on_the_results": {"notes": ["By their coarse meshes of k-points, the list's energies can be several meV off.", "The polarisation is averaged over about 0.1 eV, and is negative since it favours the minority spin.", "This is the lowest state found from 31 collinear starts. The list's distances and energies, per Co or Ni atom, are from rougher runs with fewer k-points, on the structure relaxed from parallel spins. With the two compared states relaxed and with the full k-points, the best other state lies 150 meV per Co or Ni atom higher. The list leaves out further states, from +190 up.", "The ground state leaves out spin–orbit coupling, which is strong on Rh, and can change or remove the moments, and with them the order and any gap."]}}